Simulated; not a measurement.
{"step": "Al(CH3)Br* → AlBr* + CH3*", "face": "D0₂₃-ZrAl₃(110)", "about": "Part of a network of reactions for the thermal atomic layer deposition of ZrAl3 on itself. The slab was cut from the crystal at rev-vdW-DF2's lattice (a = 4.007, c = 17.296 Å), and is 8.6 Å thick, with its lowest 57% of atoms held and Al outermost. In rev-vdW-DF2 it had the lowest surface energy of 26 endings of 5 low-index faces that aren't polar, each in its smallest cell, at chemical potentials midway between those of the film's equilibria with its two neighbouring solids. In rev-vdW-DF2's tests of this slab with Cl, CO and an adatom, a finer k-mesh than the energies' moved an energy of adsorption by up to 0.03 eV (1.9%), a wider cell (where the site was the same) by 0.01 eV (0.7%), and more held layers by 0.05 eV (3.6%), where the percentages are of those energies' mean size. The film is taken to be this form of the crystal, though it may grow in another, or be amorphous.", "method": "Plane-wave PAW DFT in our DFT code. rev-vdW-DF2 made the structures and vibrations, from starts that learned potentials proposed, and r²SCAN+rVV10, optB88-vdW and RPBE are single points on those structures. optB88-vdW is close kin to rev-vdW-DF2, so their agreement shows little, and RPBE has no dispersion, so it binds large fragments too weakly. A star marks what is adsorbed. Each fragment is alone in its cell on a clean face, where a film that grows is crowded and rough. Energies are electronic, with no zero-point energy unless they say so. The slab is Al66Zr18, with its lowest 48 atoms held, in a cell of 1.47 nm² by 25 Å, with a dipole correction. Its k-mesh is 2×2 shifted for structures and 3×3 shifted for energies, which are extrapolated from a Gaussian smearing of 0.2 eV. Each energy had a search for lower electronic states. rev-vdW-DF2's also tested for a magnet, and the other methods have spin only where it found one. Wavenumbers are with the slab held still, so by the reduced mass the stretch of a bond to one of its atoms is too low, by up to about half where that atom is much the lighter. Reactants and products are each at their lowest found, and apart, from runs that aren't among those timed here. Atoms count as bonded within 1.22 times the sum of their covalent radii plus 0.1 Å, and hollows of different stacking aren't told apart.", "search": "The learned potential PET-MAD began 18 scans and 40 guesses with the bonds half made, and refined the lowest, which it also tried at 24 other places. Another learned potential climbed from 32 copies of the lowest tops. DFT tried 2 of the lowest paths, and a lower one may exist. Moves between sites and conformers are taken to be faster than the step. One calculator jumped between all these structures, which is the likely cause of any warning on its trajectory's energy.", "known_errors": ["Against 15 barriers of small molecules on Ru, Rh, Ir and NiAl, derived from measurements (three are those of functionals that match molecular beams, one of them RPBE), the mean absolute error was 0.41 eV (46% of the mean size) in rev-vdW-DF2, 0.50 (55%) in r²SCAN+rVV10, 0.35 (39%) in optB88-vdW and 0.16 (18%) in RPBE. On average rev-vdW-DF2 put the 7 from the gas 0.56 eV (77%) too low, the 5 splittings on the surface 0.29 eV (31%) too low and the 3 recombinations 0.28 eV (22%) too high. In rev-vdW-DF2, 29 differences between them of over 0.2 eV (0.87 on average) were 58% off, and 86% had the right sign. So rev-vdW-DF2 missed our pass mark (0.2 eV and 25%, with differences under 50% off and 85% right in sign). RPBE met it. Trends between faces are barely tested. No measured case had a halogen, a precursor or a large ligand, or was on Mo or a silicide.", "In all 26 whole reactions that were checked against tabulated enthalpies (of metal halides, carbonyls and RuO₄), all four methods put the way from the gaseous precursor to the film too far uphill, by a mean 1.6 to 1.9 eV a molecule (47% to 57% of the mean size). Their spread doesn't show this error, and how it's shared among the steps is unknown.", "A random 162 steps were searched again on PET-MAD alone, about three times as hard and from another seed. In rev-vdW-DF2 its top was over 0.1 eV lower (about 14% of a typical barrier) in 24, and that much higher in 11. Only 10 of the lower ones were converged saddles that lead to the products, and those were at most 0.5 eV lower.", "As a test of the program alone, VASP made r²SCAN+rVV10 single points on the same structures for 1099 steps of smaller fragments without spin. Its barriers differed from our DFT code's by a mean 0.004 eV (0.6% of their mean size), and by at most 0.03."], "outcome": "The top is a saddle that was converged on DFT's forces, with a negative curvature along its mode. DFT relaxations from its two sides gave the structures before and after it. Those could stop at 0.05 eV/Å, so either may be a shelf and no true minimum.", "top_above_the_reactants_eV": {"rev-vdW-DF2": 0.43, "r²SCAN+rVV10": 0.43, "optB88-vdW": 0.43, "RPBE": 0.44, "range": "0.01 eV, 2% of their mean size (0.00 eV without RPBE)"}, "reaction_energy_eV": {"rev-vdW-DF2": 0.43, "r²SCAN+rVV10": 0.41, "optB88-vdW": 0.42, "RPBE": 0.32, "range": "0.11 eV, 28% of their mean size (0.02 eV without RPBE)", "signs": "agree"}, "rates": {"about": "By transition-state theory, at kT/h over the highest in free energy of the top and the two sides, with no tunnelling, diffusion or count of equivalent paths. Where two fragments meet, a constant is per site, and is to be multiplied by both coverages. The adsorbate's atoms vibrate harmonically on a rigid slab, with imaginary modes and those under 50 cm⁻¹ raised to that, which understates the entropy of what is loosely bound.", "°C": [200, 300, 400], "forward": {"rev-vdW-DF2_zero_point_change_to_the_top_eV": -0.01, "rev-vdW-DF2_prefactor_over_the_top_at_300_°C_per_s": "1.3e+12", "log10_rate_constant_per_s": {"rev-vdW-DF2": [7.7, 8.5, 9.0], "r²SCAN+rVV10": [7.7, 8.5, 9.0], "optB88-vdW": [7.6, 8.4, 9.0], "RPBE": [7.6, 8.4, 9.0], "range": [0.1, 0.1, 0.0], "range_without_RPBE": [0.1, 0.1, 0.0]}}, "backward": {"rev-vdW-DF2_zero_point_change_to_the_top_eV": -0.01, "rev-vdW-DF2_prefactor_over_the_top_at_300_°C_per_s": "9.2e+11", "log10_rate_constant_per_s": {"rev-vdW-DF2": [12.0, 12.0, 12.0], "r²SCAN+rVV10": [11.9, 11.9, 11.9], "optB88-vdW": [11.9, 11.9, 11.9], "RPBE": [10.8, 11.0, 11.2], "range": [1.2, 1.0, 0.8], "range_without_RPBE": [0.1, 0.1, 0.1]}}}, "in_rev-vdW-DF2": {"apart": {"Al(CH3)Br*": "Al to 4 Al and 1 Zr; Br to 1 Al", "AlBr*": "Al to 5 Al", "CH3*": "C to 1 Al"}, "along_the_path": {"before": {"eV_against_the_top_on_the_structures_mesh": -0.41, "parting_Al1–C3_Å": 1.98, "bonded": "Al to 4 Al and 1 Zr; Br to 1 Al"}, "top": {"eV_against_the_top_on_the_structures_mesh": 0.0, "parting_Al1–C3_Å": 2.51, "bonded": "Al to 4 Al and 1 Zr; C to 1 Al"}, "after": {"eV_against_the_top_on_the_structures_mesh": -0.08, "parting_Al1–C3_Å": 3.31, "bonded": "Al to 4 Al and 1 Zr; C to 1 Al"}}, "at_the_top": {"bonds_to_the_slab_Å": {"Al1–Zr(s)": [2.69], "Al1–Al(s)": [2.69, 2.94, 3.01, 3.16], "C3–Al(s)": [2.09]}, "own_bonds_Å": {"Al1–Br2": 2.3, "Al1–C3": 2.51, "C3–H4": 1.11, "C3–H5": 1.1, "C3–H6": 1.1}, "bader_charge_e": -0.83, "bader_charges_e": {"Al1": 0.72, "Br2": -0.77, "C3": -0.82, "H4": 0.03, "H5": 0.01, "H6": 0.01}, "work_function_eV": {"clean": 4.21, "with_it": 4.35}, "d_band_centre_of_the_bonded_atoms_when_clean_eV": 1.24, "largest_move_of_a_slab_atom_Å": 0.21, "wavenumbers_cm-1": "83i 20 48 97 112 132 172 193 396 432 519 640 1184 1381 1395 2892 2949 2986", "structure_Å": "Al1 0.00 0.00 1.19; Br2 -0.36 1.08 3.19; C3 0.34 -2.25 2.25; H4 0.64 -3.30 2.45; H5 -0.69 -2.16 2.63; H6 1.01 -1.65 2.88; Zr(s) 0.12 0.12 -1.49; Al(s) 2.66 -0.34 0.00; Al(s) 0.67 -2.40 0.19; Al(s) -2.52 0.66 -0.31; Al(s) -0.48 2.73 -0.32"}}, "run_times": ["a search for a fragment's poses with the learned potential PET-MAD (90 atoms): 566 s on 16 vCPUs (Intel Xeon).", "a search for a step's saddles with the learned potential PET-MAD (90 atoms): 882 s on 16 vCPUs (AMD EPYC).", "rev-vdW-DF2 search for a saddle and its ends in our DFT code, with the learned potential PET-MAD choosing the steps (90 atoms): 440 s on 16 vCPUs (AMD EPYC).", "rev-vdW-DF2 relaxation of a slab in our DFT code (84 atoms): 34 s on 16 vCPUs (Intel Xeon).", "rev-vdW-DF2 single point on a slab in our DFT code, with a search for lower electronic states, 3 runs (84 to 90 atoms): 63 to 494 s each on 16 vCPUs (AMD EPYC, Intel Xeon).", "r²SCAN+rVV10 single point on a slab in our DFT code, with a search for lower electronic states, 2 runs (84 to 90 atoms): 99 to 105 s each on 16 vCPUs (AMD EPYC).", "optB88-vdW single point on a slab in our DFT code, with a search for lower electronic states, 2 runs (84 to 90 atoms): 48 to 56 s each on 16 vCPUs (AMD EPYC, Intel Xeon).", "RPBE single point on a slab in our DFT code, with a search for lower electronic states, 2 runs (84 to 90 atoms): 30 to 31 s each on 16 vCPUs (AMD EPYC).", "searches for saddles and their ends with a learned potential, and not DFT (90 atoms): 12 s on one shared H100.", "rev-vdW-DF2 force constants of an adsorbate by finite differences in our DFT code (90 atoms): 469 s on 16 vCPUs (AMD EPYC)."]}